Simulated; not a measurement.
{"formula": "YPS4", "space_group": "I4_1/acd", "property": "point defect", "of": {"defect": "Y vacancy", "site": ["Y", "8a", 0, 0.25, 0.375]}, "method": {"name": "HSE06 supercell at one k-point, with the atoms held where r²SCAN left them after a search in PBEsol, and corrected for its size", "program": "VASP 6.6.1, with our DFT code for the band gap and the permittivities, and pydefect 0.10.1 for the correction", "known_error": "This sort of defect wasn't checked systematically, but donors' levels deeper than 0.1 eV were 0.3 eV from measured ones on average, and anion vacancies' 0.5 eV; it binds localised holes less deeply than our study in r²SCAN, by up to 2 eV in the widest gaps."}, "notes": ["Only the nearest neighbours are listed, so longer bonds may be left out.", "The remaining notes are on the crystal's structure and ground state.", "The gap in r²SCAN is typically 20 to 30% too narrow, by our tests."], "caution": "Some of these results are doubtful; see the notes after them.", "structure": {"origin_choice": 2, "cell": {"a": 10.74, "c": 19.095}, "sites": [["Y", "8a", 0, 0.25, 0.375], ["Y", "8b", 0, 0.25, 0.125], ["P", "16e", 0.0377, 0, 0.25], ["S", "32g", 0.0661, 0.0043, 0.8391], ["S", "32g", 0.0882, 0.1133, 0.0034]], "relaxed_in": "r²SCAN", "starting_structure": "a measured one from the Crystallography Open Database"}, "values": {"host_band_gap_eV": 3.21, "stable_charges": [2, 1, -1, -3], "transition_levels": [{"charges": "+2/+1", "above_valence_band_eV": 0.07, "below_conduction_band_eV": 3.13}, {"charges": "+1/-1", "above_valence_band_eV": 1.2, "below_conduction_band_eV": 2.01}, {"charges": "-1/-3", "above_valence_band_eV": 1.58, "below_conduction_band_eV": 1.63}]}, "ground_state": {"method": "r²SCAN", "program": "our DFT code", "energy_above_hull_meV_per_atom": 0, "magnetic_order": "none"}, "notes_on_the_results": {"notes": ["Charges from +3 to −3 were calculated, in a supercell of 48 atoms whose images lie 10.7 Å apart. There, at one mean-value k-point, away from Γ, VASP relaxed 50 defect structures with PBEsol, and then, with r²SCAN, the best at each charge that the defect held. A relaxation stops, often at its first step in the second functional, once it is predicted to gain under 4 meV more in the first or 8 meV in the second, and that gain is counted. One that runs out of steps may have up to 50 meV left. The size correction (after Kumagai and Oba) uses a static permittivity of 10.3 to 11.8 by axis. Of two sites it is on the one that is lowest at a charge of −3, by 0.15 eV in PBEsol. Its other charges were started only there, and on another site its levels may differ.", "VASP then ran HSE06 on eight of the defect's structures and on the perfect cell, with the atoms held. Those are the states that were stable in r²SCAN or might become so, and the hybrid hasn't tested any other charge. The valence-band top is the perfect cell's highest level, moved by r²SCAN's step from its k-point to the true top, and the gap of 3.2 eV is HSE06's by our DFT code.", "As the Fermi level rises through the gap, the defect's charge goes from +2 to +1, then −1, then −3. (+2/+1) lies 0.07 eV above the valence-band top and 3.13 eV below the conduction-band bottom. (+1/−1) lies 1.20 eV above the valence-band top and 2.01 eV below the conduction-band bottom. It takes more than one electron at once (negative U), and there the charge 0 lies 0.34 eV higher. (−1/−3) lies 1.58 eV above the valence-band top and 1.63 eV below the conduction-band bottom. It takes more than one electron at once (negative U), and there the charge −2 lies 0.32 eV higher.", "Counting from the valence-band top, the study from r²SCAN's energies, in the same gap, has (+2/+1) at 0.23 eV; (+1/−1) at 1.20 eV; (−1/−2) at 1.51 eV; (−2/−3) at 1.55 eV. That study's energy at a charge of −2 isn't plain r²SCAN's, whose self-interaction tends to spread a carrier. The trapped hole's energy is taken from its orbital, as calculated in the same structure without that carrier. Not all of that study's levels are settled.", "At a charge of −3, its 8 nearest S (at first 2.82 to 3.01 Å away) move by up to 0.4 Å outwards. At a charge of −1, one S atom nearby moves 1.7 Å towards the site, and then has 1 S at 2.05 Å and 1 P at 2.20 Å, while one other S atom moves 0.9 Å away from the site. At a charge of +1, one S atom nearby moves 3.0 Å, into the empty site, and then has 2 S at 2.00 to 2.14 Å, while one other S atom moves 2.0 Å towards the site. At a charge of +2, with one unpaired electron and 67% of the atoms' spin on three S, one S atom nearby moves 3.7 Å, into the empty site, and then has 2 S at 2.04 to 2.07 Å.", "At a charge of +3, HSE06 leaves a force of 0.7 eV/Å, net of any in the perfect cell, on an atom of a localised state that misses being stable by 0.19 eV, so that state might gain up to some tenths of an eV by relaxing. With self-interaction taken out, the study in r²SCAN traps a hole 1.55 eV from the valence-band top, at a charge of −2. Methods can differ by half an eV or more on such a carrier, even on one structure.", "At a charge of +3 and +1 at least one starting structure didn't settle, or rearranged the whole cell, and is left out. At a charge of −1 or above, the vacancy's holes can bond the anions around it in many ways. So further starting structures brought those anions together, or moved one towards the empty site. The most promising new structures, if any, were also relaxed in r²SCAN, and count where it finds them clearly lower. A still lower one isn't ruled out. That near the valence-band top, and at so high a charge, (+2/+1) may not lie in the gap at all, given the error of the correction for the cell's size.", "In the study in r²SCAN, the last hole at a charge of +2 is bound hardly more deeply, if at all, than one that traps itself in the perfect crystal, which gains 0.20 eV with its self-interaction avoided. So it may belong or pass to the host, and that charge may not be stable. HSE06 often makes so wide a gap too narrow, by a few tenths of an eV or, in the widest, by over 2 eV, so levels may lie further from one edge or both than is given, and one just inside the true gap may be missed.", "The remaining notes are on the crystal's structure and ground state.", "Only estimates put some other structures of this formula higher, so one may still be lower. They rest on stored DFT results in our DFT code's r²SCAN+rVV10, shifted by a fit to the scale of our DFT code's r²SCAN. Only the shift depends on structures that a learned potential relaxed."]}, "run_times": {"this_property": ["Our DFT code, r²SCAN single point (48 atoms, 16 k-points): 24 s on 4 vCPUs (Intel Xeon).", "Our DFT code, HSE06 single point with band energies (48 atoms, 2×2×2 k-mesh, bands at 2 k-points): 3.5 min on 32 vCPUs (Intel Xeon).", "Our DFT code, r²SCAN single point with band energies (48 atoms, 16 k-points, bands at 4 k-points): 15 s on 16 vCPUs (Intel Xeon).", "Our DFT code, r²SCAN DFPT Γ-point phonons, permittivity and Born charges with their ground state (48 atoms, 16 k-points, further k-points of its own for the field's response): 2.5 min on 16 vCPUs (AMD EPYC).", "pydefect, finite-size charge corrections, 72 runs: 1 to 4 s each on 4 vCPUs, summing to 2.7 min.", "Its runs, timed or not, include those on the perfect crystal, and the semilocal search for the defect's structures."]}}